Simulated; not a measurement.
{"material": "amorphous SiO₂/largely crystalline HfO₂ with an oxide layer of 75% Ge and 25% Zr", "family": "dipole layers between amorphous silica and largely crystalline hafnia", "design": {"dopant": "Zr", "codopant": "Ge", "share": 75}, "added_cations_1e14_per_cm2": {"Ge": 5.44, "Zr": 1.81}, "method": "Learned potentials made this structure. NEP89 quenched the two films, and PET-MAD relaxed them, and then, with every mass set to 25 u, melted the middle of the stack at 5000 K, held it at 3200 K for 4.5 ps, cooled it to 1400 K in 9 ps and then to 100 K, and relaxed it. r²SCAN at 500 eV (PAW, Γ point, dipole correction) then relaxed it for up to 12 steps, towards 0.12 eV/Å. Atoms tagged 0 stayed where the potentials put them, and those tagged 2 moved as one body. The undoped stacks' and crystalline oxides' values were calculated beforehand in the DFT code, with the same PAW files. A threshold shift is the vacuum step of a blank, which is the same stack with a layer of HfO₂, less this stack's.", "check_against_measurements": "This method missed its check: for six elements, differences between mean shifts were 0.32 V off, where 0.25 was allowed and predicting no change gives 0.44. That supports a large change's direction, and not its size. The other quantities are unchecked. No measured shift was compared for Ge. No measured shift was compared for Zr.", "limits": "There is no silicon channel, gate metal or fixed charge, and the layer was put at the interface by hand. The potentials have no explicit long-range electrostatics. PET-MAD's energies favour large dipoles more than r²SCAN's do, so it probably exaggerates differences between layers. The slab's free faces can set its gap. The melt's height is fixed by an assumed volume for each oxide, which the added thickness mostly repeats.", "note": "This is one small glass. Its step scatters from glass to glass by 0.6 to 1.2 V, depending on the layer, so only the mean of many is a prediction. A state's shares are as the DFT code divides it among the atoms, and another division would give other shares.", "zero_of_the_shifts": "The blank only adds HfO₂ to HfO₂, which should shift nothing, yet its vacuum step lies 0.26 ± 0.05 V from that of the stack with no layer, for an unknown cause. So the zero of these shifts is unsure by about that much, and those from the blank were mostly more negative than the measured ones. This layer's mean shift is negative from the blank and positive from the stack with no layer, so the calculation doesn't show which way it moves a threshold.", "threshold_shift_of_all_cells_V": {"mean": -0.076, "standard_error": 0.07, "cells": 124, "mean_from_the_stack_with_no_layer": 0.179}, "r2SCAN": {"vacuum_step_hafnia_less_silica_eV": -1.92, "slab_gap_eV": 4.201, "highest_filled_state_shares": {"O": 0.95, "Si": 0.0, "Hf": 0.05, "Ge": 0.0, "Zr": 0.0}, "lowest_empty_state_shares": {"O": 0.47, "Si": 0.0, "Hf": 0.13, "Ge": 0.2, "Zr": 0.19}, "threshold_shift_V": -0.004, "largest_force_left_eV_per_angstrom": 0.066, "dopants": {"Ge": {"effective_coordination_number": 3.97, "oxygen_bond_angstrom": 1.756, "share_of_its_oxygens_on_Si": 0.1, "share_of_its_oxygens_on_Hf": 0.67}, "Zr": {"effective_coordination_number": 4.59, "oxygen_bond_angstrom": 2.049, "share_of_its_oxygens_on_Si": 0.11, "share_of_its_oxygens_on_Hf": 0.67}}, "Si_O_Si_bridges": 45, "oxygens_on_one_Si": 6, "O_O_bonds": 0}, "structure_from_the_learned_potentials": {"cell_angstrom": [10.5, 10.5, 29.0], "elements": "O O O O O Si O Si O O O O Si O Si O Si O Si O O O O Si O Si Si Si O Si O O O Si O Si Si O Si Si O O Si O O Si O Si O O O O O O O Si Si O O O O Si O O O O O O Si O O Si O O O O Hf O Hf Hf Hf Hf O O O O O O O Hf O O O O O O Hf O Hf Hf O O O O O O Hf O O O O Hf O Hf O O O Hf O Hf O O O O Hf O O O O O Hf Hf Hf O O Hf Hf O O Hf O Hf Hf Hf Ge Ge Zr O Ge O Ge O Ge O O O O Ge O O O Zr O O O O O O", "tags": "111010001010100110011111111010010001111111010010001100111010000001000010112111222221212221211121221211112122112121212222221122122212111112112112111111111111111111111111", "positions_angstrom": [[4.757, 1.292, 10.378], [2.495, 7.604, 9.705], [6.017, 5.516, 11.624], [7.817, 4.798, 7.889], [8.813, 6.061, 12.378], [1.522, 1.25, 6.139], [5.402, 3.393, 7.632], [4.64, 0.647, 6.27], [6.748, 0.245, 13.133], [2.52, 8.545, 5.319], [4.344, 4.57, 9.665], [1.077, 5.396, 6.619], [4.768, 0.059, 9.315], [9.558, 6.74, 7.851], [8.636, 4.002, 6.733], [9.296, 0.983, 8.663], [2.246, 7.018, 11.186], [3.071, 0.876, 6.025], [10.462, 2.067, 8.492], [3.259, 5.799, 11.534], [2.515, 8.105, 12.336], [7.43, 6.863, 9.444], [3.916, 1.064, 12.816], [10.047, 5.534, 11.468], [8.058, 0.532, 10.9], [0.078, 0.149, 12.215], [2.233, 9.059, 13.579], [1.106, 8.886, 6.036], [0.381, 4.245, 11.995], [4.436, 5.568, 5.637], [0.708, 10.421, 5.576], [0.354, 2.808, 9.825], [4.964, 9.688, 5.636], [10.241, 6.297, 6.431], [1.336, 2.779, 5.533], [7.819, 10.059, 12.188], [4.567, 4.879, 11.238], [8.456, 9.123, 9.166], [3.898, 2.033, 11.559], [9.118, 10.428, 9.818], [0.666, 6.68, 11.304], [9.423, 5.152, 10.019], [2.011, 4.146, 6.165], [0.02, 10.159, 10.642], [1.316, 8.785, 7.663], [4.153, 4.334, 8.117], [2.367, 2.447, 11.241], [5.995, 3.208, 6.108], [0.04, 7.7, 5.653], [4.352, 5.691, 7.258], [9.021, 5.826, 16.372], [10.485, 1.758, 12.247], [7.597, 3.036, 6.002], [9.241, 5.176, 5.764], [3.204, 10.068, 9.358], [0.809, 2.824, 11.364], [7.189, 8.413, 9.9], [9.753, 3.099, 7.474], [7.38, 8.613, 11.532], [5.626, 4.54, 5.243], [3.855, 8.33, 7.558], [4.02, 8.399, 5.928], [4.667, 7.1, 5.192], [5.421, 1.825, 5.504], [1.115, 1.322, 7.684], [5.81, 9.295, 9.581], [2.792, 3.655, 7.519], [5.012, 0.698, 7.854], [2.661, 8.774, 8.58], [3.067, 4.83, 5.123], [4.588, 3.442, 11.977], [8.626, 5.834, 8.819], [0.071, 0.676, 18.06], [5.846, 3.019, 19.693], [2.244, 2.026, 23.875], [2.679, 6.867, 16.669], [4.098, 9.611, 19.697], [3.746, 9.238, 14.258], [7.494, 8.424, 23.448], [2.243, 5.838, 22.353], [0.494, 8.425, 23.451], [0.494, 3.174, 23.45], [7.494, 6.951, 22.06], [9.189, 0.089, 20.237], [0.493, 9.676, 21.866], [2.693, 4.178, 15.774], [0.495, 1.702, 22.061], [5.745, 7.279, 23.874], [0.494, 4.426, 21.868], [1.841, 7.036, 18.531], [9.242, 9.718, 23.822], [5.711, 5.536, 20.264], [2.203, 3.074, 19.852], [4.098, 5.116, 18.211], [9.243, 2.026, 23.874], [7.582, 0.307, 17.873], [3.995, 8.424, 23.452], [7.493, 1.701, 22.06], [7.62, 4.382, 16.122], [5.743, 5.838, 22.352], [9.148, 5.641, 20.214], [5.944, 7.221, 16.744], [2.126, 5.724, 20.201], [1.269, 8.633, 14.818], [2.244, 7.277, 23.877], [6.085, 9.431, 15.393], [5.743, 0.588, 22.35], [9.244, 7.277, 23.876], [5.723, 0.324, 20.25], [1.799, 9.186, 18.149], [3.992, 4.424, 21.869], [0.526, 9.869, 19.711], [7.493, 9.675, 21.864], [5.492, 6.733, 18.653], [3.992, 9.674, 21.867], [2.285, 0.644, 16.138], [2.241, 9.719, 23.825], [2.243, 0.589, 22.351], [0.494, 6.952, 22.061], [9.244, 0.589, 22.349], [5.744, 2.028, 23.875], [5.743, 4.47, 23.827], [4.401, 10.331, 17.892], [3.704, 7.67, 19.115], [7.494, 3.173, 23.451], [3.994, 1.702, 22.062], [9.284, 3.115, 19.506], [3.993, 6.95, 22.064], [7.492, 4.425, 21.867], [2.241, 4.468, 23.827], [7.539, 4.052, 19.829], [9.244, 5.838, 22.352], [9.26, 6.585, 18.413], [5.653, 4.296, 16.123], [0.5, 5.424, 18.218], [0.89, 9.796, 16.478], [4.053, 3.861, 19.853], [9.243, 4.467, 23.824], [2.331, 0.108, 20.254], [7.366, 9.816, 19.695], [5.744, 9.719, 23.824], [0.568, 4.144, 19.807], [5.098, 0.319, 14.151], [3.994, 3.173, 23.452], [9.023, 1.18, 17.338], [3.79, 1.083, 16.9], [7.776, 9.037, 16.312], [8.555, 2.718, 16.692], [4.108, 4.028, 16.778], [9.28, 9.982, 12.933], [10.062, 6.967, 15.435], [0.711, 5.928, 14.623], [7.17, 5.751, 12.944], [0.122, 7.889, 19.489], [8.083, 8.275, 18.238], [8.774, 8.009, 14.919], [3.802, 2.619, 17.796], [2.343, 5.846, 15.292], [5.946, 8.373, 19.71], [7.537, 4.548, 14.167], [1.468, 10.334, 12.953], [5.0, 7.581, 15.02], [9.362, 10.442, 16.024], [0.04, 7.777, 16.949], [4.89, 1.57, 15.632], [7.412, 5.312, 18.205], [3.652, 6.309, 14.27], [6.387, 7.057, 13.801]]}, "structure_after_r2SCAN": {"cell_angstrom": [10.5, 10.5, 29.0], "elements": "O O O O O Si O Si O O O O Si O Si O Si O Si O O O O Si O Si Si Si O Si O O O Si O Si Si O Si Si O O Si O O Si O Si O O O O O O O Si Si O O O O Si O O O O O O Si O O Si O O O O Hf O Hf Hf Hf Hf O O O O O O O Hf O O O O O O Hf O Hf Hf O O O O O O Hf O O O O Hf O Hf O O O Hf O Hf O O O O Hf O O O O O Hf Hf Hf O O Hf Hf O O Hf O Hf Hf Hf Ge Ge Zr O Ge O Ge O Ge O O O O Ge O O O Zr O O O O O O", "tags": "111010001010100110011111111010010001111111010010001100111010000001000010112111222221212221211121221211112122112121212222221122122212111112112112111111111111111111111111", "positions_angstrom": [[4.772, 1.226, 10.436], [2.48, 7.616, 9.73], [6.096, 5.295, 11.621], [7.817, 4.798, 7.889], [8.819, 5.825, 12.475], [1.522, 1.25, 6.139], [5.402, 3.393, 7.632], [4.64, 0.647, 6.27], [6.77, 0.065, 13.303], [2.52, 8.545, 5.319], [4.335, 4.504, 9.675], [1.077, 5.396, 6.619], [4.773, 0.044, 9.315], [9.558, 6.74, 7.851], [8.636, 4.002, 6.733], [9.308, 0.993, 8.775], [2.247, 6.962, 11.191], [3.071, 0.876, 6.025], [10.462, 2.067, 8.492], [3.348, 5.81, 11.532], [2.44, 8.007, 12.389], [7.429, 6.852, 9.447], [4.023, 0.979, 12.921], [10.05, 5.404, 11.487], [8.079, 0.463, 11.028], [0.081, 0.016, 12.297], [2.161, 8.871, 13.696], [1.106, 8.886, 6.036], [0.386, 4.115, 12.006], [4.436, 5.568, 5.637], [0.708, 10.421, 5.576], [0.418, 2.762, 9.836], [4.964, 9.688, 5.636], [10.241, 6.297, 6.431], [1.336, 2.779, 5.533], [7.818, 9.948, 12.285], [4.585, 4.795, 11.245], [8.445, 9.128, 9.217], [3.912, 1.924, 11.642], [9.127, 10.404, 9.904], [0.684, 6.537, 11.314], [9.405, 5.125, 10.024], [2.011, 4.146, 6.165], [0.023, 10.055, 10.712], [1.316, 8.785, 7.663], [4.153, 4.334, 8.117], [2.358, 2.234, 11.326], [5.995, 3.208, 6.108], [0.04, 7.7, 5.653], [4.352, 5.691, 7.258], [8.869, 5.313, 16.592], [10.483, 1.63, 12.274], [7.597, 3.036, 6.002], [9.241, 5.176, 5.764], [3.203, 10.071, 9.347], [0.821, 2.688, 11.39], [7.178, 8.392, 9.92], [9.753, 3.099, 7.474], [7.345, 8.545, 11.562], [5.626, 4.54, 5.243], [3.855, 8.33, 7.558], [4.02, 8.399, 5.928], [4.667, 7.1, 5.192], [5.421, 1.825, 5.504], [1.115, 1.322, 7.684], [5.804, 9.273, 9.584], [2.792, 3.655, 7.519], [5.012, 0.698, 7.854], [2.661, 8.774, 8.58], [3.067, 4.83, 5.123], [4.505, 3.383, 12.022], [8.626, 5.834, 8.819], [-0.146, 0.17, 18.259], [5.556, 2.589, 19.881], [2.038, 1.474, 24.082], [2.397, 6.411, 16.877], [3.902, 9.12, 19.89], [3.699, 9.028, 14.326], [7.288, 7.871, 23.654], [2.036, 5.285, 22.559], [0.287, 7.872, 23.657], [0.288, 2.621, 23.657], [7.288, 6.398, 22.266], [8.99, -0.436, 20.453], [0.287, 9.123, 22.072], [2.58, 3.833, 15.822], [0.288, 1.15, 22.267], [5.538, 6.726, 24.081], [0.288, 3.873, 22.074], [1.683, 6.542, 18.736], [9.035, 9.165, 24.028], [5.546, 5.097, 20.444], [1.955, 2.546, 20.016], [3.941, 4.707, 18.337], [9.036, 1.474, 24.08], [7.412, -0.196, 18.061], [3.788, 7.871, 23.658], [7.286, 1.149, 22.266], [7.452, 3.915, 16.238], [5.537, 5.285, 22.559], [8.916, 5.143, 20.413], [5.764, 6.885, 16.853], [2.015, 5.143, 20.392], [1.244, 8.361, 14.931], [2.037, 6.725, 24.083], [6.01, 9.097, 15.487], [5.536, 0.036, 22.556], [9.037, 6.724, 24.082], [5.532, -0.173, 20.457], [1.601, 8.688, 18.344], [3.785, 3.871, 22.076], [0.326, 9.362, 19.899], [7.287, 9.122, 22.071], [5.363, 6.276, 18.795], [3.785, 9.121, 22.073], [2.085, 0.224, 16.375], [2.035, 9.166, 24.031], [2.036, 0.036, 22.557], [0.288, 6.399, 22.268], [9.037, 0.036, 22.556], [5.537, 1.475, 24.081], [5.536, 3.917, 24.033], [4.192, 9.926, 18.115], [3.534, 7.182, 19.3], [7.287, 2.621, 23.657], [3.787, 1.149, 22.268], [9.028, 2.644, 19.68], [3.787, 6.398, 22.27], [7.285, 3.872, 22.074], [2.034, 3.916, 24.034], [7.259, 3.586, 20.009], [9.037, 5.286, 22.558], [9.081, 6.094, 18.632], [5.494, 3.852, 16.238], [0.312, 4.94, 18.452], [0.725, 9.325, 16.652], [3.75, 3.45, 20.006], [9.037, 3.914, 24.03], [2.121, -0.422, 20.468], [7.167, 9.328, 19.892], [5.538, 9.167, 24.03], [0.325, 3.616, 20.003], [5.067, 0.067, 14.265], [3.787, 2.621, 23.658], [8.834, 0.694, 17.486], [3.601, 0.667, 17.093], [7.589, 8.556, 16.514], [8.34, 2.215, 16.803], [3.935, 3.628, 16.894], [9.289, 9.825, 13.006], [9.823, 6.471, 15.621], [0.534, 5.571, 14.754], [7.168, 5.494, 13.016], [-0.059, 7.37, 19.681], [7.864, 7.746, 18.456], [8.546, 7.509, 15.089], [3.552, 2.243, 17.925], [2.17, 5.508, 15.416], [5.735, 7.905, 19.887], [7.452, 4.309, 14.293], [1.428, 10.193, 13.116], [4.908, 7.295, 15.07], [9.184, 9.952, 16.193], [-0.182, 7.342, 17.089], [4.72, 1.16, 15.844], [7.183, 4.827, 18.345], [3.446, 6.103, 14.426], [6.256, 6.752, 13.83]]}, "run_times": ["melt and quench of 2 cells with the learned potential PET-MAD, 64 runs (168 atoms): 2,061 to 5,232 s each on 4 vCPUs (AMD EPYC, Intel Xeon).", "r²SCAN relaxation, 128 runs (168 atoms): 105 to 713 s each on 16 vCPUs (AMD EPYC, Intel Xeon).", "HSE06 single point, 3 runs (168 atoms): 410 to 518 s each on 16 vCPUs (AMD EPYC)."]}